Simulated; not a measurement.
{"formula": "Cu3As", "space_group": "Pmmn", "property": "relaxed structure and formation energy", "method": {"name": "r²SCAN", "program": "dft", "known_error": "On compounds other than oxides and halides in our tests, it missed measured formation enthalpies by 0.06 eV per atom and volumes by 1.6% on average. Its competing phases and elements may have used any of our builds. Put on one zero, their energies agreed within 0.13 meV per atom in nine of ten, but about one magnetic run in fifty ended in another state."}, "notes": ["A learned potential took the relaxation's first steps, and DFT finished it. No distortion of lower symmetry was looked for, except any that an order of spins or orbitals brings, so the crystal may be unstable against one.", "The hull is built from a list of measured and predicted phases of these elements, in the same method. Most of those were relaxed by a learned potential and then loosely by DFT, which in a few left the potential's cell as it was.", "In our tests the cohesive energies of 22 transition metals missed by 0.4 eV per atom on average, and a compound carries its elements' errors in proportion.", "The states at the Fermi level are averaged over about 0.1 eV.", "A label such as Cu1 counts that element's sites, in the structure's order.", "The formation energy is relative to fcc Cu and black As (not its usual form)."], "structure": {"origin_choice": 2, "cell": {"a": 4.236, "b": 5.218, "c": 4.642}, "sites": [["Cu", "2a", 0.25, 0.25, 0.1648], ["Cu", "4e", 0.25, 0.0021, 0.6517], ["As", "2b", 0.25, 0.75, 0.1736]], "relaxed_in": "r²SCAN", "before_relaxation": {"source": "a calculated one from the Alexandria database", "space_group": "Pmmn", "origin_choice": 2, "cell": {"a": 4.254, "b": 5.277, "c": 4.734}, "sites": [["Cu", "2a", 0.25, 0.25, 0.1699], ["Cu", "4e", 0.25, 0.0018, 0.6533], ["As", "2b", 0.25, 0.75, 0.1661]]}}, "values": {"formation_energy_eV_per_atom": 0.058, "energy_above_hull_meV_per_atom": 61, "cohesive_energy_eV_per_atom": 3.58, "band_gap_eV": 0.0, "states_at_fermi_level_per_eV_per_atom": 0.19, "unenhanced_sommerfeld_coefficient_mJ_per_K2_per_mol_of_atoms": 0.45, "density_g_per_cm3": 8.6, "volume_Å3_per_atom": 12.83, "magnetic_order": "none", "dimensions_of_bonding": 3, "is_polar": false, "nearest_neighbours_Å": {"Cu–Cu": 2.54, "Cu–As": 2.58}, "neighbours": {"Cu1": "8 Cu (2 at 2.60, 4 at 2.63 and 2 at 2.71 Å) and 4 As (2 at 2.61 and 2 at 2.64 Å)", "Cu2": "8 Cu at 2.54 to 2.71 Å and 4 As (1 at 2.58, 2 at 2.61 and 1 at 2.76 Å)", "As": "12 Cu at 2.58 to 2.76 Å [AsCu₁₂ anticuboctahedron]"}, "lowest_mixture_of_other_formulas": [{"formula": "Cu", "share_of_atoms": 0.725}, {"formula": "CuAs10", "space_group": "P-1", "share_of_atoms": 0.275, "formation_energy_eV_per_atom": -0.011, "structure_is_by_analogy": true}], "energy_above_that_mixture_meV_per_atom": 61}, "measured": ["Measured on Cu3As (hexagonal): density 8 g/cm³.", "Measured on Cu3As (domeykite, I-43d): density 7.93 g/cm³ (calculated from X-ray cell).", "Measured on Cu3As (domeykite, I-43d): density 7.95 g/cm³ (calculated from cell, X-ray).", "Measured on Cu3As (phase not stated): formation enthalpy -2.8 kcal/mol (298 K).", "Measured on Cu3As (phase not stated): formation enthalpy -2.8 kcal/mol, or -0.0304 eV/atom (298 K).", "Measured on Cu3As (P-3c1): volume 13.48 Å³/atom (diffraction)."], "notes_on_the_results": {"notes": ["Through its 4 As, Cu1 shares faces with 2 Cu, edges with 8 Cu, and corners with 22 Cu (Cu–As–Cu 60 to 178°). Through its 4 As, Cu2 shares a face with 1 Cu, edges with 8 Cu, and corners with 25 Cu (Cu–As–Cu 60 to 178°).", "Another structure of this formula, a measured one (COD 9008266) in space group I-43d, lies 54 meV per atom below the crystal. That structure has a formation energy of 0.004 eV per atom and 13.7 Å³ per atom, and is listed with 32 atoms in its primitive cell. On its own mesh of k-points, that structure's gap is zero in r²SCAN.", "No lower state came from starting with parallel spins.", "Its electrons could fill whole bands, but these overlap the next by at least 0.72 eV."]}, "run_times": {"relaxation_and_ground_state": ["The learned potential PET-MAD, first guess at the structure, which DFT may not use (8 atoms): 8 s on 4 vCPUs (AMD EPYC).", "r²SCAN single point, 5 runs (8 atoms): from 11 s (300 k-points, light settings) to 28 s (864 k-points) on 4 vCPUs (Intel Xeon), summing to 85 s.", "r²SCAN relaxation (8 atoms, 360 k-points, 6 steps): 14 s on 16 vCPUs (Intel Xeon).", "r²SCAN single point with band energies (8 atoms, 420 k-points, bands at 360 k-points): 10 s on 16 vCPUs (Intel Xeon).", "Together these used 13 vCPU-minutes."]}}